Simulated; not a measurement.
{"formula": "Sc2Ir5P2", "space_group": "P4/mmm", "property": "phonon-limited electrical resistivity", "method": {"name": "Harmonic phonons and their coupling to the electrons by linear response in PBEsol, with spin–orbit coupling, and then the Boltzmann equation, whose result our own script scales to the converged plasma energy", "program": "dft", "known_error": "In our tests on 16 heavy metals it gave 0.6 to 1.3 times the measured resistivities, and typically 0.85 times."}, "notes": ["The mesh of phonons stands for a supercell 11 Å wide. The electrons' smearing of 0.4 eV, with which the phonons were calculated, can hide a weak charge-density wave. For the sums over the Fermi surface, the phonons and their coupling were interpolated onto a much denser mesh.", "The resistivity that is given without an axis is the inverse of the conductivity's mean over directions, the mean free path is a mean too, and the plasma energy a root mean square.", "In our tests on 19 superconductors, which were without spin–orbit coupling, λ in PBEsol missed the value inferred from experiment by a factor of 1.4 on average.", "It's in PBEsol since we don't run r²SCAN's linear response with spin–orbit coupling."], "caution": "Some of these results are doubtful; see the notes after them.", "values": {"resistivity_300K_microohm_cm": 29, "resistivity_by_axis_300K_microohm_cm": {"a": 26, "c": 38}, "resistivity_rise_300K_percent_per_K": 0.38, "resistivity_77K_microohm_cm": 4.3, "resistivity_of_8nm_wire_along_best_of_three_axes_300K_microohm_cm": 47, "current_weighted_mean_free_path_300K_nm": 7.2, "drude_lifetime_300K_fs": 17, "electronic_thermal_conductivity_by_wiedemann_franz_300K_W_per_m_K": 25, "plasma_energy_eV": 3.2, "plasma_energy_by_axis_eV": {"a": 3.3, "c": 2.8}, "root_mean_square_fermi_speed_1e6_m_per_s": 0.39, "states_of_both_spins_at_fermi_level_per_eV_per_atom": 0.36, "electron_phonon_coupling_lambda": 0.24, "transport_electron_phonon_coupling": 0.25, "phonon_energy_below_which_half_of_the_transport_coupling_lies_meV": 16, "phonon_energy_below_which_half_of_the_resistivity_at_77K_lies_meV": 15}, "structure": {"cell": {"a": 4.006, "c": 8.431}, "sites": [["Sc", "1a", 0, 0, 0], ["Sc", "1b", 0, 0, 0.5], ["Ir", "1c", 0.5, 0.5, 0], ["Ir", "4i", 0, 0.5, 0.2374], ["P", "2h", 0.5, 0.5, 0.3689]], "relaxed_in": "r²SCAN", "starting_structure": "a calculated one from the Alexandria database"}, "ground_state": {"method": "r²SCAN", "program": "dft", "energy_above_hull_meV_per_atom": 0, "magnetic_order": "none"}, "notes_on_the_results": {"notes": ["The values aren't for the structure given, but for the one to which it relaxes again in PBEsol without spin–orbit coupling, where its volume is 1.4% smaller.", "In μΩ cm, the resistivity is 1207 times the transport coupling, λ_tr, over the square of the plasma energy in eV, times 0.93 for how fully 300 K excites the phonons, and times 1.05 for the rest: the current favours the states that scatter least, and the bands change within kT of the Fermi level. The rise with temperature and the value at 77 K are by Ziman's formula, which at 77 K lay 10 to 80% above the full Boltzmann equation in our tests.", "The wire is a square one along a, the best of three directions at right angles, whose walls scatter every electron diffusely. Wires in other directions may differ: in our two tests on cubic metals, they gave up to 7% more in NiAl, and about twice as much in ReO₃.", "The mean free path isn't scaled to the converged plasma energy, and its convergence with the mesh for the Fermi surface wasn't checked. With an eighth of the points on the mesh for the Fermi surface, the resistivity comes out within 1%, and the wire's differs by under 1%. The full mesh's density of states is within 3% of the converged one. The phonons' own mesh wasn't refined. At q = (0, 0, 0.5), q = (0.5, 0, 0.5) and q = (0.5, 0.5, 0.5) in the reciprocal axes of the cell that is given, where a distortion would double the primitive cell, the phonons are merely interpolated, so an instability there could be missed."]}, "run_times": {"this_property": ["PBEsol single point, 2 runs (9 atoms): 5 s (64 k-points) and 11 s (648 k-points) on 4 vCPUs (Intel Xeon).", "PBEsol relaxation (9 atoms, 294 k-points, 6 steps): 14 s on 4 vCPUs (Intel Xeon).", "PBEsol+SOC DFPT electron–phonon coupling with its ground state, Boltzmann resistivity and Eliashberg equations (9 atoms, 216 k-points, 8-point q-mesh, 4,096-point fine k- and q-mesh): 85 min on 60 vCPUs (Intel Xeon).", "Together these used 85 vCPU-hours."]}}